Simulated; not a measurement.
{"formula": "Rb2VBrCl6", "space_group": "C2", "property": "effective masses", "method": {"name": "r²SCAN+rVV10 without spin–orbit coupling or phonons, as the bare bands' conductivity masses, averaged over each edge's carriers at 300 K", "program": "The DFT code and BoltzTraP2 26.3.1"}, "notes": ["A carrier's mass is the harmonic mean over directions.", "The distance to the next band is the least at one k-point, among the states within 0.1 eV of the edge.", "The moments are held in their order, which a real crystal may have lost at 300 K. Another order, even of nearly the same energy, can halve or double a heavy mass.", "Values are capped at 50 mₑ. A heavier mass is only rough, and the interpolation's noise can make it far too light.", "The remaining notes are on the crystal's structure and ground state.", "Without a U, the gap in r²SCAN+rVV10 of a compound with moments on an open d shell can be several times too narrow.", "r²SCAN+rVV10 can choose the wrong magnetic order, or give one to a crystal that really has none."], "caution": "Some of these results are doubtful; see the notes after them.", "structure": {"cell": {"a": 11.769, "b": 6.936, "c": 7.381, "beta": 112.18}, "sites": [["Rb", "4c", 0.2045, 0, 0.2552], ["V", "2a", 0, 0.5281, 0], ["Br", "2b", 0, 0.2633, 0.5], ["Cl", "4c", 0.0692, 0.7533, 0.8345], ["Cl", "4c", 0.0756, 0.264, 0.8544], ["Cl", "4c", 0.191, 0.5065, 0.2633]], "relaxed_in": "r²SCAN+rVV10", "starting_structure": "a calculated one from the Alexandria database"}, "values": {"electron_mass_mₑ": 16, "electron_masses_by_direction_mₑ": {"along b": 8.4, "at 3° from a": 16, "at 3° from the normal to the ab plane": "over 50"}, "electron_density_of_states_mass_mₑ": 7.6, "effective_density_of_conduction_states_at_300_K_per_cm3": 5.3e+20, "distance_to_the_next_conduction_band_of_its_spin_eV": 0.17, "hole_mass_mₑ": 46, "hole_masses_by_direction_mₑ": {"along b": 23, "at 5° from [10−1]": "over 50", "at 22° from [101]": "over 50"}, "hole_density_of_states_mass_mₑ": 14, "effective_density_of_valence_states_at_300_K_per_cm3": 1.3e+21, "distance_to_the_next_valence_band_of_its_spin_eV": 0.0}, "ground_state": {"method": "r²SCAN+rVV10", "program": "dft", "energy_above_hull_meV_per_atom": 85, "magnetic_order": "antiferromagnetic"}, "notes_on_the_results": {"notes": ["Electrons: 8.41 mₑ along b, 15.6 at 3° from a and 120 at 3° from the normal to the ab plane, with a harmonic mean of 15.7. Their density-of-states mass, with all bands and valleys, is 7.60 mₑ. At the edge's own wavevector, the next band of its spin lies 0.20 eV higher. Among the states within 0.1 eV of the edge, that vertical distance falls to about 0.17 eV.", "Holes: 23.1 mₑ along b, 67 at 5° from [10−1] and 150 at 22° from [101], with a harmonic mean of 46.4. Their density-of-states mass, with all bands and valleys, is 13.7 mₑ. At the edge's own wavevector, the next band of its spin lies 0.13 eV lower. Among the states within 0.1 eV of the edge, that vertical distance falls to zero.", "HSE06 puts a band edge in another valley, so the masses may differ from these.", "The gap of these bands, 0.89 eV, is well under HSE06's, 2.48, but HSE06 can overstate the gaps of such compounds, so either may be the nearer.", "The magnetic cell is twice as large as the crystal's primitive cell. That folds the bands, so the next band can be the same one, brought from another wavevector.", "A check of the slopes at some points suggests that the interpolation makes the holes about 8% too heavy."], "on_the_method": {"known_error": "We have no test on magnets or on bands as narrow as its electrons' and holes', whose masses depend strongly on the functional, and whose real carriers often hop as small polarons."}}, "run_times": {"this_property": ["r²SCAN+rVV10 single point with band energies, 4 runs (20 atoms, 72 k-points, spin-polarised): from 37 s (bands at 31 k-points) to 5.5 min (bands at 320 k-points) on 16 vCPUs (Intel Xeon), summing to 11 min.", "BoltzTraP2, band interpolation and Boltzmann transport (20 atoms, 10 bands, 67 irreducible k-points): 4 s on 4 vCPUs (AMD EPYC).", "Together these used 3.0 vCPU-hours."]}}